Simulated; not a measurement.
{"formula": "LiBaCuAs2", "space_group": "I-4m2", "property": "plasma frequency and Fermi velocity", "method": {"name": "r²SCAN", "program": "The DFT code and BoltzTraP2 26.3.1", "known_error": "In our tests on 28 metals, its plasma frequencies missed the measured ones by 13% in the median and were mostly too high, most of all in the magnets Fe and FeSn, at 1.7 and 2.6 times the measured."}, "notes": ["BoltzTraP2 interpolated the bands from 180 irreducible k-points. The sums over the Fermi surface are at 300 K, without spin–orbit coupling. The plasma frequency is Drude's, unscreened. All electrons are taken to have one mean free path λ, which isn't calculated. Correlations that make electrons heavier are left out."], "caution": "Some of these results are doubtful; see the notes after them.", "values": {"plasma_frequency_eV": 1.36, "rms_fermi_velocity_1e5_m_per_s": 3.67, "resistivity_times_mean_free_path_1e-16_ohm_m2": 102, "lowest_plasma_frequency_eV": 1.26, "highest_plasma_frequency_eV": 1.53, "resistivity_times_mean_free_path_along_best_axis_1e-16_ohm_m2": 79.0, "resistivity_times_mean_free_path_along_worst_axis_1e-16_ohm_m2": 120}, "structure": {"cell": {"a": 4.463, "c": 10.361}, "sites": [["Li", "2a", 0, 0, 0], ["Ba", "2c", 0, 0.5, 0.25], ["Cu", "2b", 0, 0, 0.5], ["As", "4f", 0, 0.5, 0.6241]], "relaxed_in": "r²SCAN", "starting_structure": "a calculated one from the Alexandria database"}, "ground_state": {"method": "r²SCAN", "program": "dft", "energy_above_hull_meV_per_atom": 6, "magnetic_order": "none"}, "notes_on_the_results": {"notes": ["The plasma frequency is 1.26 eV in the ab plane and 1.53 along c, with a root mean square of 1.36. On their own k-mesh, these sums have 0.11 states per eV and atom at the Fermi level.", "The resistivity times λ is 120 × 10⁻¹⁶ Ω m² in the ab plane and 79.0 along c, with a harmonic mean of 102.", "In this method it has few carriers, whose number rests on a slight overlap of the bands, so these figures are only rough."]}, "run_times": {"this_property": ["r²SCAN single point with band energies, 3 runs (5 atoms, 512 k-points): from 12 s (bands at 89 k-points) to 19 s (bands at 320 k-points) on 4 vCPUs (AMD EPYC), summing to 48 s.", "BoltzTraP2, band interpolation and Boltzmann transport, 2 runs (5 atoms, 3 bands): 3 s (180 irreducible k-points) and 4 s (89 irreducible k-points) on 4 vCPUs (AMD EPYC).", "Together these used 3.7 vCPU-minutes."]}}